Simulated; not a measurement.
{"formula": "K6PtF12", "space_group": "R-3", "property": "orbital make-up of the electronic states", "method": {"name": "r²SCAN, with Löwdin's projections of the states", "program": "our DFT code", "known_error": "In our tests on 61 crystals, our DFT code and VASP agreed within 0.05 eV on a centre and 1 point on a share nine times in ten, but another choice of orbitals often changes a share by 10 to 60% of itself, and typically moves a centre by 0.1 eV, or by 0.3 for an early metal's d and 0.7 for a metal's p."}, "notes": ["Our DFT code projects the states on free atoms' orbitals, made orthogonal by Löwdin's method, and our own script averages over energy, so counts and shares are approximate.", "A shell's centre is the mean energy of the middle 80% of its filled states, over all its element's atoms, and its marks are the means around their 10% and 90% points. Its count includes its share of the bonds, so a formally empty shell has one too.", "What a shell has below the lowest energy that is counted, as in the 2s bands of N, O and F, is left out, so its count can be short.", "Energies are from the Fermi level, and states are counted down to −12 eV, or −17 for K 3p. A shell may have gaps between its marks, so its centre is a mean and needn't be a level. Weight in a distant band can pull a mark far out, and the centre too.", "Densities of states are of both spins, and are converged to about 5%, except beside narrow peaks and in dips. Those at the Fermi level are averaged over about 0.1 eV, so beside a steep edge they take in its tail.", "The empty d shell of K isn't projected on, though those of Ca, Sr and Ba are. So the other atoms' figures take in part of that weight, and can read up to about a fifth higher than they would beside one of those three.", "The rest of the states lies in shells that aren't named, such as most elements' outer s, or in no orbital, as between the atoms. Most metals' empty p shells aren't projected on, so their neighbours' counts and shares take in part of that weight.", "These states are calculated without spin–orbit coupling, which would split Pt 5d.", "The remaining notes are on the crystal's structure and ground state.", "Without a U, r²SCAN can turn an insulating oxide or halide with moments into a metal.", "r²SCAN can give a metal moments that are too large, or that the real one lacks, and can choose the wrong order."], "caution": "The crystal's structure or ground state is in some doubt; see the notes after the results.", "values": {"filled_shells": {"K 3p": {"electrons_per_atom": 6.0, "centre_eV": -10.5, "lower_mark_eV": -10.6, "upper_mark_eV": -10.4}, "Pt 5d": {"electrons_per_atom": 7.4, "centre_eV": -3.23, "lower_mark_eV": -6.3, "upper_mark_eV": -0.3}, "F 2p": {"electrons_per_atom": 5.6, "centre_eV": -2.47, "lower_mark_eV": -4.9, "upper_mark_eV": -1.2}}, "states_at_the_fermi_level_per_eV_per_atom": 0.67, "mean_states_per_eV_per_atom_in_ranges_from_the_fermi_level": {"−1.5 to 0 eV": 0.47, "−0.3 to 0 eV": 0.41, "0 to 0.3 eV": 0.33, "0 to 1.5 eV": 0.066}, "shares_at_the_fermi_level_percent": {"F 2p": 98, "the rest": 2}, "states_at_the_fermi_level_per_eV_per_atom_of_its_element": {"Pt 5d": 0.013, "F 2p": 1.04}}, "structure": {"cell": {"a": 10.953, "c": 10.395}, "sites": [["K", "18f", 0.0736, 0.2635, 0.6513], ["Pt", "3a", 0, 0, 0], ["F", "18f", 0.0452, 0.1663, 0.8973], ["F", "18f", 0.0722, 0.2535, 0.3979]], "relaxed_in": "r²SCAN", "starting_structure": "a calculated one from the Alexandria database"}, "ground_state": {"method": "r²SCAN", "program": "our DFT code", "energy_above_hull_meV_per_atom": 64, "magnetic_order": "ferromagnetic", "kind_of_order_is_decided_in_this_method": false}, "notes_on_the_results": {"notes": ["Within 1.5 eV of the Fermi level the density of states, per eV and atom and averaged over about 0.1 eV, is highest (1.67) at −0.30 eV. It stays above half of that from −0.42 to −0.23 eV. Within 1.5 eV of the Fermi level it is lowest (0.000) at the upper end of that range.", "The remaining notes are on the crystal's structure and ground state.", "The magnetic order is undecided, since the lowest states are too close to rank with confidence.", "The ground state's Fermi level lies less than 0.1 eV below a gap of about 3.1 eV, with 2 holes between them for every 19 atoms.", "Spin–orbit coupling takes the ground state's density of states at the Fermi level from 0.67 to 0.98 per eV per atom. So large a change may come from a sharp peak, and is then unreliable."]}, "run_times": {"this_property": ["Our DFT code, r²SCAN single point with density of states (19 atoms, 5×5×5 k-mesh, 10×10×10 k-mesh for the density of states, spin-polarised): 2.4 min on 16 vCPUs (Intel Xeon)."]}}